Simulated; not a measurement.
{"formula": "KFe2(PO4)2", "space_group": "P2_1/c", "property": "electric field gradients and quadrupole couplings", "method": {"name": "r²SCAN+U (U = 2.5 eV on Fe)", "program": "dft", "known_error": "In our tests on 74 crystals, none a known magnet or with a U, 83 quadrupole couplings lay typically 10% from the measured ones, but small ones can be far off, and in four salts with nearly degenerate d orbitals Fe's Mössbauer splittings were mostly 1.6 to 3 times too large."}, "notes": ["The gradients are for atoms at rest. Vzz is the tensor's principal value of largest size. A coupling is the size of eQVzz/h, for the isotope's tabulated quadrupole moment Q (Stone, IAEA, INDC(NDS)-0833, 2021). A site's number counts its element's sites in the structure's order.", "The gradients are those of the magnetic state, whose order, uneven filling of the orbitals or slight distortion can give a site a gradient or an asymmetry that the structure's symmetry forbids. Where it makes a site's atoms differ, the largest is given. An NQR line leaves out the hyperfine field of that order, which would split it.", "The remaining notes are on the crystal's structure and ground state.", "In our tests on oxides, the gap in r²SCAN with a U missed measured ones by 0.5 eV on average, and was about as often too wide as too narrow.", "r²SCAN+U can choose the wrong magnetic order, or give one to a crystal that really has none."], "caution": "Some of these results are doubtful; see the notes after them.", "structure": {"cell": {"a": 7.836, "b": 10.127, "c": 9.156, "beta": 115.32}, "sites": [["K", "4e", 0.1414, 0.1419, 0.0753], ["Fe", "4e", 0.2304, 0.6217, 0.2424], ["Fe", "4e", 0.4304, 0.1196, 0.5523], ["P", "4e", 0.1154, 0.5946, 0.8497], ["P", "4e", 0.4878, 0.161, 0.8642], ["O", "4e", 0.0305, 0.507, 0.2553], ["O", "4e", 0.0914, 0.7179, 0.7464], ["O", "4e", 0.0951, 0.6284, 0.0042], ["O", "4e", 0.3142, 0.5341, 0.8935], ["O", "4e", 0.347, 0.6108, 0.4856], ["O", "4e", 0.3389, 0.2318, 0.9024], ["O", "4e", 0.3899, 0.045, 0.7433], ["O", "4e", 0.4491, 0.745, 0.2385]], "relaxed_in": "r²SCAN+U (U = 2.5 eV on Fe)", "starting_structure": "a calculated one from the Materials Project"}, "values": {"sites": {"K": {"Vzz_1e21_V_per_m2": 2.46, "asymmetry": 0.98, "isotope": "39K", "quadrupole_coupling_size_MHz": 3.58, "highest_NQR_line_MHz": 2.06}, "Fe1": {"Vzz_1e21_V_per_m2": 2.58, "asymmetry": 0.46}, "Fe2": {"Vzz_1e21_V_per_m2": 15.1, "asymmetry": 0.47}, "P1": {"Vzz_1e21_V_per_m2": 1.55, "asymmetry": 0.03}, "P2": {"Vzz_1e21_V_per_m2": 1.87, "asymmetry": 0.83}, "O1": {"Vzz_1e21_V_per_m2": 9.31, "asymmetry": 0.34, "isotope": "17O", "quadrupole_coupling_size_MHz": 5.76, "highest_NQR_line_MHz": 1.69}, "O2": {"Vzz_1e21_V_per_m2": 9.4, "asymmetry": 0.17, "isotope": "17O", "quadrupole_coupling_size_MHz": 5.82, "highest_NQR_line_MHz": 1.74}, "O3": {"Vzz_1e21_V_per_m2": 9.47, "asymmetry": 0.32, "isotope": "17O", "quadrupole_coupling_size_MHz": 5.86, "highest_NQR_line_MHz": 1.72}, "O4": {"Vzz_1e21_V_per_m2": 8.57, "asymmetry": 0.32, "isotope": "17O", "quadrupole_coupling_size_MHz": 5.3, "highest_NQR_line_MHz": 1.56}, "O5": {"Vzz_1e21_V_per_m2": 9.3, "asymmetry": 0.24, "isotope": "17O", "quadrupole_coupling_size_MHz": 5.76, "highest_NQR_line_MHz": 1.71}, "O6": {"Vzz_1e21_V_per_m2": 8.33, "asymmetry": 0.46, "isotope": "17O", "quadrupole_coupling_size_MHz": 5.16, "highest_NQR_line_MHz": 1.49}, "O7": {"Vzz_1e21_V_per_m2": 8.64, "asymmetry": 0.67, "isotope": "17O", "quadrupole_coupling_size_MHz": 5.35, "highest_NQR_line_MHz": 1.5}, "O8": {"Vzz_1e21_V_per_m2": 9.34, "asymmetry": 0.49, "isotope": "17O", "quadrupole_coupling_size_MHz": 5.78, "highest_NQR_line_MHz": 1.66}}}, "ground_state": {"method": "r²SCAN+U", "program": "dft", "energy_above_hull_meV_per_atom": 0, "magnetic_order": "antiferromagnetic"}, "notes_on_the_results": {"notes": ["Where the asymmetry is near 1, Vzz's sign and axis say little.", "The remaining notes are on the crystal's structure and ground state.", "The electrons with a U may settle in several states, and this is the lowest that a search found in this cell."]}, "run_times": {"this_property": ["r²SCAN+U single point with electric field gradients (52 atoms, 72 k-points, spin-polarised): 2.6 min on 16 vCPUs (AMD EPYC)."]}}